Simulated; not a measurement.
{"formula": "Mn3Sb(PO4)4", "space_group": "Pm", "property": "electric field gradients and quadrupole couplings", "method": {"name": "r²SCAN+U (U = 1.7 eV on Mn)", "program": "dft", "known_error": "In our tests on 74 crystals, none a known magnet or with a U, 83 quadrupole couplings lay typically 10% from the measured ones, but small ones can be far off, and in four salts with nearly degenerate d orbitals Fe's Mössbauer splittings were mostly 1.6 to 3 times too large."}, "notes": ["The gradients are for atoms at rest. Vzz is the tensor's principal value of largest size. A coupling is the size of eQVzz/h, for the isotope's tabulated quadrupole moment Q (Stone, IAEA, INDC(NDS)-0833, 2021). A site's number counts its element's sites in the structure's order.", "Spin–orbit coupling is left out, which can move the gradients at and beside Sb. In our tests it moved some heavy elements' by next to nothing, and Bi's in Bi₂Se₃ by over half.", "The gradients are those of the magnetic state, whose order, uneven filling of the orbitals or slight distortion can give a site a gradient or an asymmetry that the structure's symmetry forbids. Where it makes a site's atoms differ, the largest is given. An NQR line leaves out the hyperfine field of that order, which would split it.", "The remaining notes are on the crystal's structure and ground state.", "In our tests on oxides of divalent Mn or Ni, the gap in r²SCAN with a U was mostly too narrow, by up to 1.8 eV.", "r²SCAN+U can choose the wrong magnetic order, or give one to a crystal that really has none."], "caution": "Some of these results are doubtful; see the notes after them.", "values": {"sites": {"Mn1": {"Vzz_1e21_V_per_m2": 4.36, "asymmetry": 0.05, "isotope": "55Mn", "quadrupole_coupling_size_MHz": 34.8, "highest_NQR_line_MHz": 10.4}, "Mn2": {"Vzz_1e21_V_per_m2": -10.4, "asymmetry": 0.32, "isotope": "55Mn", "quadrupole_coupling_size_MHz": 83.1, "highest_NQR_line_MHz": 24.4}, "Mn3": {"Vzz_1e21_V_per_m2": 3.81, "asymmetry": 0.21, "isotope": "55Mn", "quadrupole_coupling_size_MHz": 30.4, "highest_NQR_line_MHz": 9.05}, "Sb": {"Vzz_1e21_V_per_m2": 12.6, "asymmetry": 0.71, "Vzz_axis": "at 89° to its shortest bond (to O)", "isotope": "121Sb", "quadrupole_coupling_size_MHz": 165, "highest_NQR_line_MHz": 45.9}, "P1": {"Vzz_1e21_V_per_m2": 1.59, "asymmetry": 0.91}, "P2": {"Vzz_1e21_V_per_m2": -5.36, "asymmetry": 0.52}, "P3": {"Vzz_1e21_V_per_m2": 5.01, "asymmetry": 0.51}, "P4": {"Vzz_1e21_V_per_m2": -6.15, "asymmetry": 0.04}, "O1": {"Vzz_1e21_V_per_m2": 8.72, "asymmetry": 0.1, "isotope": "17O", "quadrupole_coupling_size_MHz": 5.4, "highest_NQR_line_MHz": 1.62}, "O2": {"Vzz_1e21_V_per_m2": 10.8, "asymmetry": 0.48, "isotope": "17O", "quadrupole_coupling_size_MHz": 6.66, "highest_NQR_line_MHz": 1.92}, "O3": {"Vzz_1e21_V_per_m2": 9.19, "asymmetry": 0.16, "isotope": "17O", "quadrupole_coupling_size_MHz": 5.69, "highest_NQR_line_MHz": 1.7}, "O4": {"Vzz_1e21_V_per_m2": 9.84, "asymmetry": 0.43, "isotope": "17O", "quadrupole_coupling_size_MHz": 6.09, "highest_NQR_line_MHz": 1.77}, "O5": {"Vzz_1e21_V_per_m2": 13.3, "asymmetry": 0.67, "isotope": "17O", "quadrupole_coupling_size_MHz": 8.25, "highest_NQR_line_MHz": 2.31}, "O6": {"Vzz_1e21_V_per_m2": 8.72, "asymmetry": 0.0, "isotope": "17O", "quadrupole_coupling_size_MHz": 5.4, "highest_NQR_line_MHz": 1.62}, "O7": {"Vzz_1e21_V_per_m2": 14.9, "asymmetry": 0.2, "isotope": "17O", "quadrupole_coupling_size_MHz": 9.23, "highest_NQR_line_MHz": 2.75}, "O8": {"Vzz_1e21_V_per_m2": 7.79, "asymmetry": 0.53, "isotope": "17O", "quadrupole_coupling_size_MHz": 4.82, "highest_NQR_line_MHz": 1.38}, "O9": {"Vzz_1e21_V_per_m2": 8.93, "asymmetry": 0.56, "isotope": "17O", "quadrupole_coupling_size_MHz": 5.53, "highest_NQR_line_MHz": 1.57}, "O10": {"Vzz_1e21_V_per_m2": -9.48, "asymmetry": 0.93, "isotope": "17O", "quadrupole_coupling_size_MHz": 5.87, "highest_NQR_line_MHz": 1.57}, "O11": {"Vzz_1e21_V_per_m2": 8.02, "asymmetry": 0.7, "isotope": "17O", "quadrupole_coupling_size_MHz": 4.96, "highest_NQR_line_MHz": 1.38}, "O12": {"Vzz_1e21_V_per_m2": 12.8, "asymmetry": 0.75, "isotope": "17O", "quadrupole_coupling_size_MHz": 7.9, "highest_NQR_line_MHz": 2.18}}}, "structure": {"cell": {"a": 4.871, "b": 5.96, "c": 9.88, "beta": 89.39}, "sites": [["Mn", "1a", 0, 0, 0], ["Mn", "1a", 0.3376, 0, 0.5055], ["Mn", "1b", 0.5001, 0.5, 0.949], ["Sb", "1b", 0.8454, 0.5, 0.4316], ["P", "1a", 0.5473, 0, 0.821], ["P", "1a", 0.8225, 0, 0.3007], ["P", "1b", 0.0312, 0.5, 0.1299], ["P", "1b", 0.2633, 0.5, 0.6246], ["O", "1a", 0.1217, 0, 0.33], ["O", "1a", 0.2339, 0, 0.8508], ["O", "1a", 0.573, 0, 0.667], ["O", "1a", 0.749, 0, 0.1534], ["O", "1b", 0.1175, 0.5, 0.2881], ["O", "1b", 0.2457, 0.5, 0.7726], ["O", "1b", 0.5686, 0.5, 0.5759], ["O", "1b", 0.7239, 0.5, 0.1318], ["O", "2c", 0.1699, 0.2953, 0.0642], ["O", "2c", 0.1032, 0.305, 0.5496], ["O", "2c", 0.6935, 0.2021, 0.8861], ["O", "2c", 0.6721, 0.2058, 0.3765]], "relaxed_in": "r²SCAN+U (U = 1.7 eV on Mn)", "starting_structure": "a calculated one from the Materials Project"}, "ground_state": {"method": "r²SCAN+U", "program": "dft", "energy_above_hull_meV_per_atom": 77, "magnetic_order": "antiferromagnetic"}, "notes_on_the_results": {"notes": ["By Löwdin's projections, Sb's p orbital along the axis of Vzz holds 0.53 electrons, and the two across it 0.56 each on average. These counts move charge from anions to cations, so they compare only between sites with like neighbours, and to about 0.03 electron. In our tests an imbalance of under 0.2 electron followed the gradient poorly.", "Where the asymmetry is near 1, Vzz's sign and axis say little.", "The remaining notes are on the crystal's structure and ground state.", "The crystal's relaxation moved far from the starting structure.", "The electrons with a U may settle in several states, and this is the lowest that a search found in this cell."]}, "run_times": {"this_property": ["r²SCAN+U single point with electric field gradients (48 atoms, 160 k-points, spin-polarised): 6.2 min on 16 vCPUs (Intel Xeon).", "r²SCAN+U single point (48 atoms, 160 k-points, spin-polarised): 3.8 min on 16 vCPUs (AMD EPYC).", "Together these used 2.7 vCPU-hours."]}}